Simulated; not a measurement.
{"material": "amorphous SiO₂/largely crystalline HfO₂ with an oxide layer of 75% Te and 25% Dy", "family": "dipole layers between amorphous silica and largely crystalline hafnia", "design": {"dopant": "Te", "codopant": "Dy", "share": 25}, "added_cations_1e14_per_cm2": {"Dy": 1.81, "Te": 5.44}, "method": "Learned potentials made this structure. NEP89 quenched the two films, and PET-MAD relaxed them, and then, with every mass set to 25 u, melted the middle of the stack at 5000 K, held it at 3200 K for 4.5 ps, cooled it to 1400 K in 9 ps and then to 100 K, and relaxed it. r²SCAN in our DFT code at 500 eV (PAW, Γ point, dipole correction) then relaxed it for up to 12 steps, towards 0.12 eV/Å. Atoms tagged 0 stayed where the potentials put them, and those tagged 2 moved as one body. The undoped stacks' and crystalline oxides' values were calculated beforehand in our DFT code, with the same PAW files. A threshold shift is the vacuum step of a blank, which is the same stack with a layer of HfO₂, less this stack's. The learned potential is poor for open 4f shells, so it melted Y in place of Dy, and only the DFT relaxation tells the two apart. There Dy is trivalent, with its 4f electrons held in the core, so their levels are left out of the gap.", "check_against_measurements": "This method missed its check: for six elements, differences between mean shifts were 0.32 V off, where 0.25 was allowed and predicting no change gives 0.44. That supports a large change's direction, and not its size. The other quantities are unchecked. Measured with Dy alone, in other stacks: about −0.25 V from a 1 nm cap, of which an unknown share reached the interface (Van Elshocht et al., Journal of Vacuum Science and Technology B 27, 209, 2009). No measured shift was compared for Te.", "limits": "There is no silicon channel, gate metal or fixed charge, and the layer was put at the interface by hand. The potentials have no explicit long-range electrostatics. PET-MAD's energies favour large dipoles more than r²SCAN's do, so it probably exaggerates differences between layers. The slab's free faces can set its gap. The melt's height is fixed by an assumed volume for each oxide, which the added thickness mostly repeats.", "note": "This is one small glass. Its step scatters from glass to glass by 0.6 to 1.2 V, depending on the layer, so only the mean of many is a prediction. A state's shares are as our DFT code divides it among the atoms, and another division would give other shares.", "caution": "Some of these results are doubtful; see the notes after them.", "zero_of_the_shifts": "The blank only adds HfO₂ to HfO₂, which should shift nothing, yet its vacuum step lies 0.26 ± 0.05 V from that of the stack with no layer, for an unknown cause. So the zero of these shifts is unsure by about that much, and those from the blank were mostly more negative than the measured ones.", "threshold_shift_of_all_cells_V": {"mean": -0.775, "standard_error": 0.076, "cells": 127, "mean_from_the_stack_with_no_layer": -0.503}, "r2SCAN": {"vacuum_step_hafnia_less_silica_eV": -0.84, "slab_gap_eV": 3.136, "highest_filled_state_shares": {"O": 0.96, "Si": 0.0, "Hf": 0.04, "Dy": 0.0, "Te": 0.0}, "lowest_empty_state_shares": {"O": 0.44, "Si": 0.0, "Hf": 0.02, "Dy": 0.0, "Te": 0.53}, "threshold_shift_V": -0.187, "largest_force_left_eV_per_angstrom": 0.067, "dopants": {"Dy": {"effective_coordination_number": 4.75, "oxygen_bond_angstrom": 2.216, "share_of_its_oxygens_on_Si": 0.27, "share_of_its_oxygens_on_Hf": 0.73}, "Te": {"effective_coordination_number": 3.28, "oxygen_bond_angstrom": 1.912, "share_of_its_oxygens_on_Si": 0.06, "share_of_its_oxygens_on_Hf": 0.71}}, "Si_O_Si_bridges": 44, "oxygens_on_one_Si": 8, "O_O_bonds": 0}, "structure_from_the_learned_potentials": {"cell_angstrom": [10.5, 10.5, 30.0], "elements": "O Si O Si O O O O O O Si O Si O O O O Si O Si O O O Si O O Si O O O O Si Si Si O O Si O Si O O O O O O O Si Si Si O Si O Si Si O Si O O O O Si O Si Si O O O O O O Si O O Hf O O O O O O O Hf O O Hf O O Hf Hf Hf Hf O O O O O Hf O O O O O Hf O Hf Hf Hf O Hf O Hf Hf O O O Hf O Hf Hf O O O O Hf O O O O O O Hf O O Hf O O Hf O O Hf Hf O O O Dy O O Te O Te O Te Te Te O Dy O O O Te O O O O O O O", "tags": "10001100010110110101101110011001111100011100111000100111100001000000010011211212221112221112221121211221212112211211211221221222211222112112221111111111111111111111111", "positions_angstrom": [[1.773, 3.185, 10.32], [8.499, 0.38, 6.486], [6.005, 5.307, 8.079], [9.253, 5.872, 7.021], [6.437, 1.24, 12.474], [4.043, 2.127, 11.523], [2.183, 1.842, 8.267], [8.112, 10.235, 7.93], [0.698, 2.908, 6.347], [6.327, 8.849, 9.217], [9.8, 2.844, 7.194], [8.843, 5.528, 10.647], [1.048, 2.013, 9.406], [5.594, 0.103, 7.46], [0.745, 6.058, 17.001], [8.847, 0.421, 11.559], [1.512, 9.627, 7.936], [6.972, 8.168, 10.531], [10.091, 1.973, 8.53], [9.435, 6.848, 9.884], [4.286, 4.025, 9.743], [7.318, 10.379, 5.474], [6.748, 0.84, 9.927], [3.288, 3.469, 10.926], [6.772, 9.308, 11.686], [7.854, 5.862, 6.189], [1.434, 7.113, 6.172], [0.431, 9.184, 11.606], [2.595, 8.437, 9.925], [1.994, 0.681, 5.907], [9.397, 4.352, 7.56], [1.44, 8.061, 11.024], [10.48, 0.254, 11.692], [6.301, 4.37, 13.95], [7.207, 4.749, 12.652], [1.959, 6.196, 14.42], [5.011, 2.874, 6.272], [5.503, 6.865, 5.971], [4.252, 7.87, 5.979], [8.592, 8.105, 10.441], [2.304, 7.506, 12.249], [0.767, 0.812, 10.403], [9.069, 6.907, 8.285], [4.816, 9.271, 5.263], [0.479, 6.962, 10.299], [3.131, 4.435, 12.225], [4.917, 1.713, 12.846], [2.5, 8.381, 8.327], [2.096, 2.129, 6.663], [8.59, 2.023, 6.464], [2.332, 7.678, 13.86], [5.71, 4.23, 5.69], [5.738, 3.947, 8.955], [7.314, 5.225, 11.093], [6.483, 6.647, 10.894], [7.245, 0.362, 11.417], [6.831, 3.984, 10.151], [1.685, 7.072, 7.792], [0.053, 6.23, 6.054], [9.991, 10.393, 6.18], [1.025, 9.971, 6.406], [5.313, 3.087, 13.689], [6.66, 10.376, 8.642], [6.28, 5.552, 6.478], [3.852, 8.416, 7.446], [5.303, 1.534, 5.389], [3.381, 3.003, 6.237], [5.571, 2.79, 7.816], [1.128, 8.597, 5.577], [7.03, 4.355, 15.407], [5.718, 0.02, 5.837], [2.946, 6.941, 5.486], [0.786, 2.602, 20.742], [2.606, 1.635, 20.628], [6.385, 9.255, 22.917], [3.546, 8.506, 17.014], [2.851, 0.237, 19.178], [6.383, 4.008, 22.918], [6.304, 2.739, 19.058], [8.136, 3.682, 24.729], [8.135, 8.933, 24.73], [4.633, 5.122, 23.212], [6.43, 0.27, 18.714], [1.185, 0.094, 21.14], [5.665, 5.387, 16.602], [9.884, 9.256, 22.914], [1.142, 1.24, 24.677], [8.134, 10.371, 23.204], [1.184, 10.049, 18.251], [4.567, 3.938, 19.387], [9.856, 4.048, 20.594], [9.887, 1.282, 22.723], [4.636, 1.24, 24.676], [2.881, 4.009, 22.919], [3.172, 5.557, 18.9], [2.786, 2.963, 15.015], [4.636, 10.37, 23.205], [7.614, 7.943, 20.319], [1.132, 3.68, 24.737], [9.017, 7.078, 18.215], [4.693, 7.645, 20.282], [6.384, 6.532, 22.727], [2.884, 7.786, 24.308], [8.129, 5.27, 21.046], [2.884, 2.533, 24.304], [3.26, 4.707, 14.183], [9.885, 2.536, 24.305], [9.718, 4.476, 18.692], [2.509, 6.77, 17.434], [1.13, 8.933, 24.731], [1.134, 5.12, 23.211], [9.857, 0.875, 20.551], [4.093, 0.661, 13.71], [2.887, 1.286, 22.716], [8.038, 0.087, 21.116], [2.802, 2.383, 16.962], [4.63, 3.68, 24.732], [6.323, 6.408, 20.533], [2.817, 6.583, 20.577], [9.887, 4.005, 22.918], [8.127, 1.243, 24.674], [1.153, 5.387, 21.053], [1.14, 6.492, 24.68], [1.133, 10.372, 23.203], [3.692, 5.574, 16.335], [2.889, 6.536, 22.724], [2.883, 9.26, 22.922], [9.884, 6.532, 22.727], [8.136, 6.492, 24.682], [5.894, 7.416, 16.596], [6.44, 1.315, 20.642], [6.382, 1.282, 22.718], [4.636, 8.93, 24.73], [6.385, 7.784, 24.309], [0.454, 0.957, 13.03], [8.584, 2.512, 20.548], [9.885, 7.788, 24.306], [2.892, 2.902, 18.932], [4.591, 5.23, 21.058], [6.382, 2.535, 24.302], [8.136, 5.122, 23.209], [4.634, 6.489, 24.686], [6.466, 8.22, 14.127], [4.899, 0.001, 21.016], [2.01, 0.542, 14.373], [2.042, 7.905, 19.201], [0.198, 8.885, 16.882], [5.006, 8.745, 15.54], [0.953, 3.28, 16.921], [10.138, 4.564, 16.88], [8.755, 7.38, 15.598], [8.851, 8.703, 17.049], [8.302, 8.486, 14.032], [6.157, 1.766, 17.384], [8.504, 9.934, 15.194], [4.58, 9.473, 19.091], [4.875, 3.463, 17.168], [4.478, 0.959, 17.11], [4.541, 2.531, 20.831], [9.437, 7.542, 20.058], [1.884, 0.652, 16.612], [0.006, 1.0, 18.652], [1.557, 8.943, 14.392], [5.155, 5.47, 14.319], [6.0, 5.477, 18.691], [9.913, 9.3, 19.521], [3.948, 7.874, 14.254]]}, "structure_after_r2SCAN": {"cell_angstrom": [10.5, 10.5, 30.0], "elements": "O Si O Si O O O O O O Si O Si O O O O Si O Si O O O Si O O Si O O O O Si Si Si O O Si O Si O O O O O O O Si Si Si O Si O Si Si O Si O O O O Si O Si Si O O O O O O Si O O Hf O O O O O O O Hf O O Hf O O Hf Hf Hf Hf O O O O O Hf O O O O O Hf O Hf Hf Hf O Hf O Hf Hf O O O Hf O Hf Hf O O O O Hf O O O O O O Hf O O Hf O O Hf O O Hf Hf O O O Dy O O Te O Te O Te Te Te O Dy O O O Te O O O O O O O", "tags": "10001100010110110101101110011001111100011100111000100111100001000000010011211212221112221112221121211221212112211211211221221222211222112112221111111111111111111111111", "positions_angstrom": [[1.769, 3.166, 10.322], [8.499, 0.38, 6.486], [6.005, 5.307, 8.079], [9.253, 5.872, 7.021], [6.433, 1.218, 12.466], [4.059, 2.13, 11.494], [2.183, 1.842, 8.267], [8.112, 10.235, 7.93], [0.698, 2.908, 6.347], [6.318, 8.847, 9.206], [9.8, 2.844, 7.194], [8.828, 5.525, 10.657], [1.047, 1.999, 9.403], [5.594, 0.103, 7.46], [0.593, 6.408, 16.929], [8.856, 0.43, 11.532], [1.512, 9.627, 7.936], [6.962, 8.16, 10.512], [10.091, 1.973, 8.53], [9.423, 6.837, 9.883], [4.278, 4.035, 9.725], [7.318, 10.379, 5.474], [6.741, 0.838, 9.925], [3.29, 3.464, 10.91], [6.795, 9.299, 11.678], [7.854, 5.862, 6.189], [1.434, 7.113, 6.172], [0.404, 9.176, 11.605], [2.582, 8.446, 9.924], [1.994, 0.681, 5.907], [9.397, 4.352, 7.56], [1.42, 8.066, 11.011], [10.484, 0.256, 11.671], [6.254, 4.336, 13.96], [7.164, 4.76, 12.667], [1.825, 6.188, 14.349], [5.011, 2.874, 6.272], [5.503, 6.865, 5.971], [4.252, 7.87, 5.979], [8.581, 8.098, 10.427], [2.28, 7.512, 12.231], [0.774, 0.772, 10.365], [9.069, 6.907, 8.285], [4.816, 9.271, 5.263], [0.465, 6.957, 10.295], [3.125, 4.441, 12.194], [4.908, 1.686, 12.824], [2.5, 8.381, 8.327], [2.096, 2.129, 6.663], [8.59, 2.023, 6.464], [2.272, 7.67, 13.841], [5.71, 4.23, 5.69], [5.738, 3.947, 8.955], [7.296, 5.218, 11.104], [6.477, 6.643, 10.887], [7.257, 0.363, 11.41], [6.823, 3.977, 10.156], [1.685, 7.072, 7.792], [0.053, 6.23, 6.054], [9.991, 10.393, 6.18], [1.025, 9.971, 6.406], [5.306, 3.037, 13.69], [6.66, 10.376, 8.642], [6.28, 5.552, 6.478], [3.852, 8.416, 7.446], [5.303, 1.534, 5.389], [3.381, 3.003, 6.237], [5.571, 2.79, 7.816], [1.128, 8.597, 5.577], [6.966, 4.354, 15.426], [5.718, 0.02, 5.837], [2.946, 6.941, 5.486], [0.558, 2.833, 20.718], [2.338, 1.81, 20.579], [6.104, 9.467, 22.864], [3.612, 8.559, 16.908], [2.524, 0.44, 19.075], [6.101, 4.22, 22.866], [6.029, 2.81, 19.006], [7.854, 3.894, 24.676], [7.853, 9.146, 24.677], [4.351, 5.334, 23.159], [6.064, 0.349, 18.671], [0.898, 0.302, 21.07], [5.559, 5.413, 16.57], [9.602, 9.468, 22.861], [0.86, 1.452, 24.624], [7.852, 10.583, 23.151], [0.82, 10.305, 18.194], [4.326, 4.08, 19.349], [9.641, 4.29, 20.538], [9.605, 1.494, 22.67], [4.354, 1.452, 24.623], [2.6, 4.221, 22.866], [2.934, 5.691, 18.855], [2.691, 2.976, 14.931], [4.354, 10.582, 23.152], [7.302, 8.143, 20.155], [0.85, 3.892, 24.684], [8.745, 7.307, 18.051], [4.448, 7.815, 20.24], [6.103, 6.744, 22.674], [2.602, 7.998, 24.256], [7.864, 5.496, 20.977], [2.602, 2.745, 24.251], [3.168, 4.73, 14.151], [9.603, 2.748, 24.252], [9.639, 4.778, 18.63], [2.43, 6.915, 17.362], [0.848, 9.145, 24.678], [0.852, 5.333, 23.159], [9.57, 1.135, 20.506], [4.062, 0.625, 13.656], [2.605, 1.498, 22.664], [7.757, 0.314, 21.053], [2.577, 2.519, 16.911], [4.348, 3.892, 24.68], [6.07, 6.573, 20.492], [2.591, 6.758, 20.515], [9.606, 4.217, 22.865], [7.845, 1.455, 24.621], [0.897, 5.622, 20.998], [0.859, 6.705, 24.628], [0.851, 10.584, 23.151], [3.592, 5.679, 16.284], [2.607, 6.748, 22.672], [2.601, 9.472, 22.869], [9.602, 6.744, 22.674], [7.854, 6.704, 24.63], [5.919, 7.406, 16.468], [6.088, 1.417, 20.588], [6.101, 1.495, 22.665], [4.354, 9.142, 24.677], [6.103, 7.996, 24.256], [0.486, 0.989, 12.976], [8.376, 2.777, 20.458], [9.603, 8.0, 24.253], [2.668, 3.049, 18.878], [4.327, 5.408, 21.004], [6.1, 2.747, 24.249], [7.854, 5.334, 23.156], [4.353, 6.701, 24.634], [6.374, 7.965, 13.965], [4.532, 0.178, 20.961], [1.989, 0.559, 14.368], [1.954, 8.117, 19.07], [-0.101, 9.171, 16.753], [5.015, 8.703, 15.415], [0.901, 3.694, 16.792], [10.018, 4.896, 16.815], [8.691, 7.342, 15.474], [8.593, 8.816, 16.754], [8.195, 8.206, 13.785], [5.88, 1.818, 17.337], [8.386, 9.781, 14.753], [4.197, 9.594, 19.013], [4.674, 3.532, 17.109], [4.199, 1.052, 17.002], [4.283, 2.725, 20.82], [9.114, 7.765, 19.891], [1.583, 0.841, 16.547], [-0.302, 1.286, 18.588], [1.545, 8.945, 14.41], [5.082, 5.411, 14.308], [5.768, 5.579, 18.66], [9.636, 9.513, 19.434], [3.884, 7.792, 14.24]]}, "notes_on_the_results": {"known_limit": "Where our DFT code holds a lanthanide's 4f shell in the core, it uses pslibrary's PAW files with an added f projector. That projector was set by agreement with VASP, so a repeat in VASP isn't wholly independent. "}, "run_times": ["melt and quench of 2 cells with the learned potential PET-MAD, 64 runs (167 atoms): 2,079 to 9,464 s each on 4 vCPUs (AMD EPYC, Intel Xeon).", "r²SCAN relaxation in our DFT code, 127 runs (167 atoms): 166 to 764 s each on 16 vCPUs (AMD EPYC, Intel Xeon).", "HSE06 single point in our DFT code, 4 runs (167 atoms): 463 to 773 s each on 16 vCPUs (AMD EPYC)."]}